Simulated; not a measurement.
{"formula": "Cu3VS4", "space_group": "P-43m", "property": "the optical frequencies, with the atoms that move in each", "method": {"name": "lattice dynamics at Γ, starting from the crystal as relaxed in BEEF-vdW", "program": "VASP 6.6.1", "run_in": "BEEF-vdW", "as_run": ["VASP calculated the vibrations at Γ from displacements in BEEF-vdW, for the relaxed crystal."], "in_general": "The harmonic frequencies at the zone centre of the primitive cell are calculated in the ground state's own method and magnetic order, for a metal or an insulator. They leave out the longitudinal shift, anharmonicity and the rest of the zone, so they can't show that a crystal is stable. Against 15 or more crystals' measurements, r²SCAN's and HSE06's highest frequency was typically 2 or 3% off, more if soft. Our DFT code gives the force constants, or VASP the forces on displaced atoms, from which our own scripts take them. The scripts impose the crystal's symmetry and the acoustic sum rule, and find the modes."}, "notes": ["VASP calculated the vibrations at Γ from displacements in BEEF-vdW, for the relaxed crystal."], "values": {"lowest_optical_vibration_at_Γ_in_cm⁻¹": 85, "highest_vibration_at_Γ_without_the_longitudinal_shift_in_cm⁻¹": 428}, "structure": {"cell": {"a": 5.47}, "sites": [["Cu", "3c", 0, 0.5, 0.5], ["V", "1b", 0.5, 0.5, 0.5], ["S", "4e", 0.2652, 0.2652, 0.2652]], "relaxed_in": "BEEF-vdW", "starting_structure": "a measured one from the Crystallography Open Database"}, "notes_on_the_results": {"notes": ["Optical vibrations at Γ in cm⁻¹, each with the element that has the largest share of its kinetic energy: 85 (×3, 87% Cu), 144 (×3, 92% Cu), 193 (×3, 43% Cu), 246 (×3, 87% S), 273 (×3, 85% S), 292 (×2, 100% S), 376 (100% S), 428 (×3, 50% V). In a polar crystal these are the transverse frequencies.", "Each element's frequency in cm⁻¹, if one of its atoms moved in every primitive cell, all in step, with the other atoms held, as a root mean square over sites and directions: Cu 144, V 326 and S 282. The root mean square of all the frequencies at Γ, with the three acoustic ones as zero, is 247 cm⁻¹."]}, "run_times": {"this_calculation": ["VASP, BEEF-vdW forces in one displaced cell for Γ phonons, 8 runs (8 atoms, 128 k-points): 73 s to 2.4 min each on 16 vCPUs, summing to 14 min."]}}